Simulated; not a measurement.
{"formula": "CuNb2Te4", "space_group": "Pm", "property": "orbital make-up of the electronic states", "method": {"name": "r²SCAN, with Löwdin's projections of the states", "program": "our DFT code", "known_error": "In our tests on 61 crystals, our DFT code and VASP agreed within 0.05 eV on a centre and 1 point on a share nine times in ten, but another choice of orbitals often changes a share by 10 to 60% of itself, and typically moves a centre by 0.1 eV, or by 0.3 for an early metal's d and 0.7 for a metal's p."}, "notes": ["Our DFT code projects the states on free atoms' orbitals, made orthogonal by Löwdin's method, and our own script averages over energy, so counts and shares are approximate.", "A shell's centre is the mean energy of the middle 80% of its filled states, over all its element's atoms, and its marks are the means around their 10% and 90% points. Its count includes its share of the bonds, so a formally empty shell has one too.", "Energies are from the Fermi level, and states are counted down to −12 eV, or −17 for Nb 4d, Te 5s and Te 5p. A shell may have gaps between its marks, so its centre is a mean and needn't be a level. Weight in a distant band can pull a mark far out, and the centre too.", "Densities of states are of both spins, and are converged to about 5%, except beside narrow peaks and in dips. Those at the Fermi level are averaged over about 0.1 eV, so beside a steep edge they take in its tail.", "The rest of the states lies in shells that aren't named, such as most elements' outer s, or in no orbital, as between the atoms. Most metals' empty p shells aren't projected on, so their neighbours' counts and shares take in part of that weight.", "These states are calculated without spin–orbit coupling, which would split Te 5p."], "values": {"filled_shells": {"Cu 3d": {"electrons_per_atom": 9.8, "centre_eV": -2.7, "lower_mark_eV": -3.8, "upper_mark_eV": -1.6}, "Nb 4d": {"electrons_per_atom": 4.3, "centre_eV": -2.18, "lower_mark_eV": -6.4, "upper_mark_eV": -0.4}, "Te 5s": {"electrons_per_atom": 1.8, "centre_eV": -11.46, "lower_mark_eV": -12.3, "upper_mark_eV": -7.9}, "Te 5p": {"electrons_per_atom": 4.3, "centre_eV": -3.12, "lower_mark_eV": -5.2, "upper_mark_eV": -1.1}}, "states_at_the_fermi_level_per_eV_per_atom": 0.44, "mean_states_per_eV_per_atom_in_ranges_from_the_fermi_level": {"−1.5 to 0 eV": 0.7, "−0.3 to 0 eV": 0.43, "0 to 0.3 eV": 0.38, "0 to 1.5 eV": 0.32}, "shares_at_the_fermi_level_percent": {"Nb 4d": 60, "Te 5p": 31, "Cu 3d": 5, "Te 5s": 1, "the rest": 3}, "states_at_the_fermi_level_per_eV_per_atom_of_its_element": {"Cu 3d": 0.16, "Nb 4d": 0.93, "Te 5s": 0.011, "Te 5p": 0.24}}, "structure": {"cell": {"a": 6.758, "b": 3.698, "c": 7.337, "beta": 107.8}, "sites": [["Cu", "1a", 0, 0, 0], ["Nb", "1a", 0.2182, 0, 0.4219], ["Nb", "1b", 0.5843, 0.5, 0.4101], ["Te", "1a", 0.402, 0, 0.1285], ["Te", "1a", 0.8988, 0, 0.6325], ["Te", "1b", 0.4102, 0.5, 0.7008], ["Te", "1b", 0.9022, 0.5, 0.2061]], "relaxed_in": "r²SCAN", "starting_structure": "a calculated one from the Materials Project"}, "ground_state": {"method": "r²SCAN", "program": "our DFT code", "energy_above_hull_meV_per_atom": 33, "magnetic_order": "none"}, "notes_on_the_results": {"notes": ["Within 1.5 eV of the Fermi level the density of states, per eV and atom and averaged over about 0.1 eV, is highest (1.06) at the lower end of that range. Within 1.5 eV of the Fermi level it is lowest (0.21) at +0.85 eV."]}, "run_times": {"this_property": ["Our DFT code, r²SCAN single point with density of states (7 atoms, 300 k-points, 1,800-point k-mesh for the density of states): 65 s on 16 vCPUs (AMD EPYC)."]}}